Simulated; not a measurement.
{"formula": "PbCu2(TeO3)2Cl2", "space_group": "P2_1", "property": "magnetic ground state among collinear orders", "method": {"name": "r²SCAN+U (U = 3 eV on Cu)", "program": "dft", "known_error": "It can choose the wrong order, or give one to a crystal that really has none, and on three antiferromagnets of divalent Cu in our tests, r²SCAN with a U made the strongest coupling 1.3 to 1.9 times the measured one. Its competing phases and elements may have used one too. Put on one zero, their energies agreed within 0.13 meV per atom in nine of ten, but about one magnetic run in fifty ended in another state."}, "notes": ["The moments are spins alone, and a site's is that within a sphere whose radius is about 0.4 of its atom's shortest bond.", "A label such as Cu1 counts that element's sites, in the structure's order.", "The values with spin–orbit coupling rest on a further run, with no atom moved and the spins started along c. All the others leave it out.", "In our tests on ten oxides and oxychlorides of divalent Cu, the gap in r²SCAN with a U missed measured ones by 0.4 eV on average, and was from 1.0 too narrow to 0.4 too wide.", "Where Cu is beyond divalent, the gap and the moments can be false: r²SCAN with a U gave both to LaCuO₃, whose films are paramagnetic metals (Wang et al., arXiv:2504.07369, 2025)."], "caution": "Some of these results are doubtful; see the notes after them.", "values": {"magnetic_order": "ferrimagnetic", "kind_of_order_is_decided_in_this_method": true, "net_moment_μB_per_formula_unit": 0.0, "site_moments_μB": {"Cu1": 0.68, "Cu2": -0.68, "Cl2": 0.06, "O1": 0.04, "O2": -0.05, "O3": 0.07, "O4": -0.08, "O6": -0.06}, "with_spin_orbit": {"sizes_of_spin_moments_μB": {"Cu": 0.68}}, "without_it_on_the_same_k_points": {"sizes_of_spin_moments_μB": {"Cu": 0.68}}, "list_of_orders": [{"order": "spins opposed in all of the Cu1–Cu2 pairs at 3.33 Å, none of the Cu2–Cu2 pairs at 4.52 Å, none of the Cu1–Cu1 pairs at 4.84 Å, all of the Cu1–Cu2 pairs at 5.63 Å and none at 5.88 Å", "energy_meV_per_magnetic_atom": -11.7}, {"order": "the ground state's order (spins opposed in all of the Cu1–Cu2 pairs at 3.33 Å, none of the Cu2–Cu2 pairs at 4.52 Å, none of the Cu1–Cu1 pairs at 4.84 Å, all of the Cu1–Cu2 pairs at 5.63 Å and all at 5.88 Å)", "energy_meV_per_magnetic_atom": -10.9}, {"order": "spins opposed in all of the Cu1–Cu2 pairs at 3.33 Å, none of the Cu2–Cu2 pairs at 4.52 Å, all of the Cu1–Cu1 pairs at 4.84 Å, none of the Cu1–Cu2 pairs at 5.63 Å and all at 5.88 Å", "energy_meV_per_magnetic_atom": -10.4}, {"order": "parallel spins", "energy_meV_per_magnetic_atom": 0}]}, "structure": {"cell": {"a": 7.271, "b": 7.304, "c": 8.319, "beta": 96.54}, "sites": [["Pb", "2a", 0.1272, 0, 0.0592], ["Cu", "2a", 0.3184, 0.0062, 0.5878], ["Cu", "2a", 0.3611, 0.4903, 0.0897], ["Te", "2a", 0.1276, 0.3551, 0.3868], ["Te", "2a", 0.3541, 0.6288, 0.7688], ["Cl", "2a", 0.1046, 0.237, 0.772], ["Cl", "2a", 0.4486, 0.7229, 0.3774], ["O", "2a", 0.13, 0.8178, 0.6253], ["O", "2a", 0.145, 0.3702, 0.1621], ["O", "2a", 0.1899, 0.106, 0.3924], ["O", "2a", 0.2035, 0.6534, 0.9415], ["O", "2a", 0.4597, 0.8672, 0.758], ["O", "2a", 0.462, 0.0527, 0.0613]], "relaxed_in": "r²SCAN+U (U = 3 eV on Cu)", "starting_structure": "a calculated one from the Materials Project"}, "ground_state": {"method": "r²SCAN+U", "program": "dft", "energy_above_hull_meV_per_atom": 0}, "notes_on_the_results": {"notes": ["By their coarse meshes of k-points, the list's energies can be several meV off.", "Its opposed Cu moments are equal, as in an antiferromagnet, and it counts as ferrimagnetic only because no symmetry relates their sites. Spins are opposed in all of the Cu1–Cu2 pairs at 3.35 Å and in none of the Cu2–Cu2 pairs at 4.51 Å. The pairs that Cl bridges at over 140° are Cu–Cl–Cu at 5.64 Å (147°), all opposed.", "No state is clearly lower than this one, of those found from 20 collinear starts. The list's distances and energies, per Cu, are from rougher runs with fewer k-points, on the structure relaxed from parallel spins. With the two compared states relaxed and with the full k-points, this state lies 11.5 meV per Cu below parallel spins. The list leaves out further states, from −9.9 up.", "The electrons with a U may settle in several states, and this is the lowest that a search found in this cell."]}}